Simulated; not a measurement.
{"formula": "Sn2S3", "space_group": "Pnma", "property": "relaxed structure and ground state", "method": {"name": "r²SCAN", "program": "dft", "spin_orbit_shift_from": {"band gap": "r²SCAN+SOC", "formation energy": "r²SCAN+SOC"}, "in_general": "The crystal is relaxed with density functional theory in a plane-wave PAW code, using r²SCAN, a meta-GGA functional, with spin. DFT starts from a learned potential's guess (PET-MAD or PET-OMat) where that lies near the starting structure, and from the starting structure too where the guess goes far. A few collinear magnetic orders are tried wherever a moment survives, and the relaxation keeps the starting symmetry unless such an order lowers it. All this is at 0 K, for perfectly ordered crystals, without zero-point energy, spin–orbit coupling, a Hubbard U or long-range dispersion forces."}, "values": {"volume_Å3_per_atom": 24.89, "density_g_per_cm3": 4.45, "formation_energy_eV_per_atom": -0.491, "cohesive_energy_eV_per_atom": 3.57, "band_gap_eV": 1.03, "least_direct_gap_eV": 1.13, "formation_energy_with_spin_orbit_eV_per_atom": -0.483, "band_gap_with_spin_orbit_eV": 1.03, "magnetic_order": "none"}, "structure": {"cell": {"a": 9.184, "b": 3.759, "c": 14.419}, "sites": [["Sn", "4c", 0.0344, 0.25, 0.1659], ["Sn", "4c", 0.1586, 0.25, 0.5512], ["S", "4c", 0.0209, 0.25, 0.3958], ["S", "4c", 0.1691, 0.25, 0.9984], ["S", "4c", 0.2773, 0.25, 0.7089]], "relaxed_in": "r²SCAN", "starting_structure": "a measured one from the Crystallography Open Database", "before_relaxation": {"space_group": "Pnma", "cell": {"a": 8.878, "b": 3.751, "c": 14.02}, "sites": [["Sn", "4c", 0.0149, 0.25, 0.1694], ["Sn", "4c", 0.1649, 0.25, 0.552], ["S", "4c", 0.0195, 0.25, 0.3936], ["S", "4c", 0.1612, 0.25, 0.9952], ["S", "4c", 0.2863, 0.25, 0.7125]]}}, "measured": ["Measured at an unlisted temperature: a = 8.878 Å, b = 3.751 Å and c = 14.020 Å (Kniep et al., Acta Crystallographica B, 1982; COD 9011236). The relaxed volume is 6.6% larger. In the measured cell, the relaxed fractional coordinates put every atom within 0.18 Å of its measured place."], "notes_on_the_results": {"notes": ["Relaxed Sn₂S₃: space group Pnma, 20 atoms in the primitive cell, 24.89 Å³ per atom, 4.45 g/cm³", "Neighbours: Sn1 has 4 S (2 at 2.63, 1 at 2.71 and 1 at 3.32 Å) [SnS₃ trigonal pyramid; 2 more S at 3.55 Å]. Sn2 has 6 S (1 at 2.52, 3 at 2.57 and 2 at 2.61 Å) [SnS₆ octahedron, angles 87 to 94°]. S1 has 4 Sn (1 at 2.57, 2 at 2.61 and 1 at 3.32 Å). S2 has 3 Sn (2 at 2.57 and 1 at 2.71 Å). S3 has 3 Sn (1 at 2.52 and 2 at 2.63 Å). The shortest Sn–Sn distance is 3.76 Å.", "The strongest bonds, judged by their lengths, form chains, and the shortest contact between those is Sn–S at 3.32 Å.", "Formation energy: −0.491 eV per atom, from grey Sn (space group Fd-3m) and orthorhombic S₈ (space group Fddd).", "Magnetism: no moments survive from a start with parallel spins.", "Band gap (r²SCAN): 1.03 eV, indirect, from a point near k = (0.13, 0, 0) to the zone-boundary point k = (0.5, 0, 0.5). The least direct gap is 1.13 eV, at a point near k = (0.13, 0, 0.33). Here k is in the reciprocal axes of the conventional cell.", "Band gap in r²SCAN, with spin–orbit coupling: 1.03 eV, against 1.03 eV without it. With it the least direct gap is 1.13 eV.", "In r²SCAN the coupling raises the formation energy by 0.008 eV per atom, to −0.483."]}, "run_times": {"this_calculation": ["r²SCAN single point, 2 runs (20 atoms): 13 s (20 k-points, spin-polarised) and 13 s (16 k-points) on 4 vCPUs.", "r²SCAN relaxation, 2 runs (20 atoms): 8 s (20 k-points, 8 steps) and 10 s (84 k-points, 2 steps) on 16 vCPUs.", "r²SCAN single point with band energies, 2 runs (20 atoms, 20 k-points): 10 s (bands at 93 k-points) and 10 s (bands at 87 k-points) on 16 vCPUs (AMD EPYC).", "r²SCAN single point with band energies, 2 runs (20 atoms, 20 k-points): 17 s (bands at 12 k-points) and 17 s (bands at 11 k-points) on 4 vCPUs (Intel Xeon).", "r²SCAN+SOC single point with band energies (20 atoms, 16 k-points, bands at 14 k-points): 14 s on 16 vCPUs (Intel Xeon).", "Together these used 18 vCPU-minutes."]}}